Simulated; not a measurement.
{"formula": "CuMg5O6", "space_group": "C2/m", "property": "surface energy and band edges", "of": {"face": "(1 0 -1)", "termination": "O, with CuMg5O4 at 0.14 Å beneath it as cut"}, "method": {"name": "r²SCAN on a slab, with HSE06 for the band edges that are marked so", "program": "dft", "known_error": "Magnets with a gap are untested, and on ten faces of other crystals ionisation energies were on average 0.8 eV too low in r²SCAN and 0.4 eV off in HSE06, and up to 1.7 and 1.1 too low."}, "notes": ["The slab was started in the crystal's magnetic order, and no other was tried at the face.", "The moments are sizes, for each element's outermost atoms, however deep those lie. Each is within a sphere whose radius is about 0.4 of its atom's shortest bond, so a change in that bond at the face changes the value by that alone.", "The cut breaks 19.4 Mg–O (2.04 to 2.19 Å) and 3.9 Cu–O (2.31 Å) bonds per nm², for the two new faces together.", "The slab's atoms weren't shaken in DFT, so any distortion that orders the orbitals at the face may have been missed. In our tests with a U on six faces whose ions have a choice of orbitals, shaking lowered two surface energies, by 12 and 23%.", "The slab is bare and stoichiometric. A learned potential (PET-OMat) chose its cut and starting positions, from which r²SCAN relaxed it, with its middle held. A reconstruction may have been missed.", "The remaining notes are on the crystal's structure and ground state.", "r²SCAN can choose the wrong magnetic order, or give one to a crystal that really has none."], "caution": "The crystal's structure or ground state is in some doubt; see the notes after the results.", "values": {"surface_energy_J_per_m2": 0.87, "ionisation_energy_eV": 4.42, "electron_affinity_eV": 3.39, "ionisation_energy_hse06_eV": 5.76, "electron_affinity_hse06_eV": 2.13, "gap_at_face_eV": 1.03, "tensile_surface_stress_averaged_over_directions_N_per_m": 3.2, "outer_atoms_move_out_from_slab_middle_A": {"O": 0.07}, "moment_within_spheres_of_topmost_atoms_μB": {"Cu": 0.66}, "their_moment_within_spheres_in_the_crystal_μB": {"Cu": 0.67}}, "structure": {"cell": {"a": 5.244, "b": 8.795, "c": 5.247, "beta": 112.06}, "sites": [["Cu", "2a", 0, 0, 0], ["Mg", "2d", 0, 0.5, 0.5], ["Mg", "4g", 0, 0.3356, 0], ["Mg", "4h", 0, 0.1631, 0.5], ["O", "4i", 0.266, 0, 0.7349], ["O", "8j", 0.2433, 0.1667, 0.2465]], "relaxed_in": "r²SCAN", "starting_structure": "a calculated one from the Alexandria database", "slab": {"atoms": 192, "thickness_A": 17.4, "surface_cell": {"a": 8.8, "b": 11.72, "gamma": 90.0}}}, "ground_state": {"method": "r²SCAN", "program": "dft", "energy_above_hull_meV_per_atom": 42, "magnetic_order": "antiferromagnetic"}, "notes_on_the_results": {"notes": ["The remaining notes are on the crystal's structure and ground state.", "Without a U, the gap in r²SCAN of a compound with moments on an open d shell can be several times too narrow."]}, "run_times": {"this_property": ["The learned potential PET-OMat, first guess at the structure, which DFT may not use (24 atoms): 8 s on 4 vCPUs (Intel Xeon).", "The learned potential PET-OMat, screening and relaxations of candidate slabs, 5 runs: from 9 s (at most 96 atoms) to 3.4 min (at most 96 atoms, 8 faces) on 16 vCPUs, summing to 8.1 min.", "r²SCAN relaxation in a fixed cell, 6 runs (spin-polarised, cell with vacuum): from 37 s (120 atoms, 4 k-points, 5 steps) to 7.9 min (192 atoms, 6 k-points, 4 steps) on 16 vCPUs, summing to 18 min.", "r²SCAN single point (120 atoms, 12 k-points, spin-polarised, cell with vacuum): 7 s on one H100 GPU.", "r²SCAN single point, 12 runs (spin-polarised): from 5 s (24 atoms, 64 k-points) to 11 min (192 atoms, 12 k-points, cell with vacuum) on 16 vCPUs, summing to 31 min.", "r²SCAN single point with band energies, 3 runs (spin-polarised, cell with vacuum): from 5.7 min to 15 min (both of those: 192 atoms, 12 k-points, bands at 14 k-points) on 16 vCPUs, summing to 28 min.", "r²SCAN single point with band energies (24 atoms, 32 k-points, bands at 1 k-point, spin-polarised): 29 s on 4 vCPUs (Intel Xeon).", "HSE06 single point with band energies (24 atoms, 32 k-points, bands at 6 k-points, spin-polarised): 46 s on 16 vCPUs (AMD EPYC).", "HSE06 single point, 3 runs (spin-polarised, cell with vacuum): from 8.4 min (120 atoms, 4 k-points) to 15 min (96 atoms, 8 k-points) on 16 vCPUs, summing to 37 min.", "Together these used 33 vCPU-hours and 7 s of an H100.", "These runs were for 3 cuts of its faces together."]}}